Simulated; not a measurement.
{"molecule": "Ir(NMe2)3", "what": "The cross section and rate for the ionisation of tris(dimethylamido)iridium by electrons, with its polarisability, in the gas", "formula": "C6H18IrN3", "ligands": {"NMe2": "dimethylamido"}, "about": "Each species is calculated as one molecule in vacuum, in its lowest form found. Molecules are chosen to fill series, and some have never been made.", "series": ["The ions of M(NMe2)3, in the gas", "The ions of IrX3, in the gas", "The ions of Ir(NMe2)ₙ, in the gas"], "method": {"structure": "The lowest form found of the neutral, a singlet, from starts that the learned potential OrbMol-v2 proposed. It was relaxed in ωB97X-D3(BJ), in PySCF.", "cross_section": "The binary-encounter-Bethe (BEB) model of Kim and Rudd (Phys. Rev. A 50, 3954), a formula with no fitted constant, on the binding and kinetic energies of Hartree–Fock orbitals from PySCF 2.15.1. Those are in def2-TZVP. The level with the largest share (99%) of the orbital that ωB97X-D3(BJ)'s ion lacks is moved to ωB97M-V's vertical ionisation energy, as is any that lies above that, and the others keep Hartree–Fock's energies, which are often too deep. The rates depend strongly on those levels, so they're rougher than the peak. It's the total over all the ions that a collision gives, but leaves out excitation followed by autoionisation. Orbitals of like energies are listed together. Atoms beyond Ne have that basis uncontracted, and SBKJC core potentials, after Huo and Kim (Chem. Phys. Lett. 319, 576). Ionisation from those cores is left out.", "on_G₀W₀'s_levels": "The same sum, on ωB97X-D3(BJ)'s orbitals in that basis, with their binding energies from PySCF's G₀W₀ (density-fitted, by analytic continuation), and with no level moved. Each estimates a band of the photoelectron spectrum, without spin–orbit coupling, though beyond about 20 eV a real band often breaks up into satellites. Levels that DFT puts deeper than 40 eV only keep DFT's energies, and are marked so. A level's make-up is Löwdin's, in the free atoms' orbitals.", "dipole_and_polarisability": "ωB97M-V without its VV10 term, in PySCF, with all electrons in x2c-TZVPPall and diffuse functions. The polarisability is the electronic part alone, from the dipole in small static fields."}, "checks_against_measurements": ["On 1 measured peak cross section of a transition metal's compound, BEB on Hartree–Fock's levels is off by 0.30 Å² (2.0%), but that is too few to judge. BEB on G₀W₀'s levels is off by 9.7%.", "The rates, and the cross sections away from the peak, aren't checked.", "On 23 measured first photoelectron bands of transition metals' compounds (mostly closed shells), G₀W₀ is off by a mean of 0.25 eV (2.6%) and at most 0.7 eV, which passes the limit of 5% that was set beforehand. Their deeper levels aren't checked.", "On 16 measured polarisabilities (of hydrides, halides, three metallocenes and OsO4), ωB97M-V is off by a mean of 0.31 Å³ (3.6%), which passes the limit of 6% that was set beforehand, as do its trends. It had no case like this one, so this counts as unchecked."], "vertical_ionisation_energy_eV": {"ωB97M-V": 6.74, "PBE0-D3(BJ)": 6.57, "r²SCAN-D4": 6.49, "B2GP-PLYP-D3(BJ)": 6.66}, "Hartree–Fock_orbitals_[binding_eV,kinetic_eV,electrons]": [[8.3, 47.2, 2, "moved to the ionisation energy"], [8.5, 44.2, 2], [10.0, 61.2, 4], [10.1, 40.2, 4], [13.6, 40.1, 4], [13.8, 33.0, 6], [14.0, 38.0, 2], [14.5, 27.4, 6], [16.2, 34.5, 2], [16.5, 35.7, 4], [16.6, 26.5, 6], [17.4, 32.3, 6], [22.6, 40.4, 6], [25.7, 37.1, 6], [32.1, 48.0, 6], [66.3, 60.1, 6], [113.9, 45.9, 2], [305.9, 436.0, 12], [423.2, 601.9, 6]], "BEB_cross_section_Å²": {"8 eV": 0.323, "10 eV": 1.06, "12 eV": 2.59, "15 eV": 5.15, "20 eV": 11.3, "30 eV": 20.5, "50 eV": 28.3, "70 eV": 30.0, "100 eV": 29.3, "200 eV": 23.4, "500 eV": 13.8, "1000 eV": 8.41}, "its_peak": {"eV": 75, "Å²": 30.1}, "BEB_rate_coefficient_for_Maxwellian_electrons_m³_per_s": {"kT = 2 eV": {"value": 1.5e-15, "with_the_methods'_highest_and_lowest_ionisation_energies": [1.5e-15, 1.7e-15]}, "kT = 3 eV": {"value": 8.6e-15, "with_the_methods'_highest_and_lowest_ionisation_energies": [8.6e-15, 9.1e-15]}, "kT = 5 eV": {"value": 4.5e-14, "with_the_methods'_highest_and_lowest_ionisation_energies": [4.5e-14, 4.7e-14]}, "kT = 10 eV": {"value": 2.1e-13, "with_the_methods'_highest_and_lowest_ionisation_energies": [2.1e-13, 2.2e-13]}}, "on_G₀W₀'s_levels": {"G₀W₀_levels_[binding_eV,kinetic_eV,electrons,make-up]": [[6.7, 45.5, 2, "65% Ir 5d, 26% Ir 6s"], [7.4, 59.8, 4, "91% Ir 5d"], [7.6, 46.0, 2, "78% N 2p"], [9.0, 41.9, 4, "65% N 2p"], [12.5, 40.1, 6, "32% C 2p, 24% H 1s"], [12.9, 33.5, 6, "54% C 2p, 34% H 1s"], [13.6, 28.0, 6, "59% C 2p, 38% H 1s"], [14.9, 36.2, 6, "44% C 2p, 30% N 2p"], [15.2, 26.9, 6, "52% C 2p, 25% H 1s"], [15.5, 34.0, 4, "38% C 2p, 28% N 2p"], [15.9, 31.5, 2, "39% C 2p, 30% N 2p"], [19.9, 41.6, 6, "30% H 1s, 23% C 2s"], [22.5, 38.3, 6, "47% C 2s, 31% H 1s"], [27.1, 48.7, 6, "45% N 2s, 25% C 2s"], [57.6, 60.7, 2, "100% Ir 5p", "DFT's"], [59.5, 60.4, 4, "98% Ir 5p", "DFT's"], [102.1, 46.8, 2, "97% Ir 5s", "DFT's"], [279.9, 435.5, 12, "99% C 1s", "DFT's"], [392.2, 601.4, 6, "100% N 1s", "DFT's"]], "BEB_cross_section_Å²": {"8 eV": 0.618, "10 eV": 2.53, "12 eV": 4.56, "15 eV": 8.29, "20 eV": 16.0, "30 eV": 26.6, "50 eV": 34.7, "70 eV": 36.1, "100 eV": 34.8, "200 eV": 27.3, "500 eV": 15.9, "1000 eV": 9.63}, "its_peak": {"eV": 70, "Å²": 36.1}, "BEB_rate_coefficient_for_Maxwellian_electrons_m³_per_s": {"kT = 2 eV": 2.8e-15, "kT = 3 eV": 1.4e-14, "kT = 5 eV": 6.8e-14, "kT = 10 eV": 2.9e-13}, "agreement": "Its first level, at 6.73 eV, is 3% below ωB97M-V's vertical ionisation energy without its spin–orbit shift. Its peak is 20% above that on Hartree–Fock's levels, and its rate at kT = 3 eV is 66% above theirs."}, "in_ωB97M-V": {"dipole_moment_D": 0.0, "mean_polarisability_Å³": 23.4}, "atoms_in_ωB97X-D3(BJ)_Å": "Ir 0.000 0.000 0.000; C 1.060 2.572 0.900; N 1.083 1.123 1.008; C 2.045 0.646 1.987; H 0.321 2.885 0.151; H 0.797 3.036 1.870; H 2.052 2.961 0.599; H 3.070 0.971 1.723; H 2.027 -0.450 2.035; H 1.815 1.046 2.993; C -2.890 0.257 0.364; N -1.674 -0.492 0.636; C -1.909 -1.667 1.460; H -2.665 1.132 -0.259; H -3.357 0.606 1.305; H -3.631 -0.372 -0.165; H -2.617 -2.359 0.966; H -0.965 -2.199 1.638; H -2.343 -1.382 2.437; C 1.336 -1.867 -1.811; N 0.591 -0.630 -1.644; C 0.356 0.060 -2.902; H 2.325 -1.673 -2.267; H 0.793 -2.569 -2.472; H 1.489 -2.352 -0.838; H -0.208 0.985 -2.727; H 1.313 0.317 -3.395; H -0.220 -0.577 -3.599", "run_times": ["ωB97X-D3(BJ) relaxations of a neutral species, with its vibrations, and its single points in four functionals and with spin–orbit coupling, and its ions at that structure, its Hartree–Fock orbitals and its dipole in small fields, in PySCF (28 atoms): 3,507 s on 16 vCPUs (AMD EPYC).", "ωB97X-D3(BJ) single points of a neutral and its cation, with the neutral's Hartree–Fock orbitals and G0W0 levels, in PySCF (28 atoms): 365 s on 16 vCPUs (AMD EPYC)."]}